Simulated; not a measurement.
{"formula": "V2CoPtH", "space_group": "P4/mmm", "property": "electric field gradients and quadrupole couplings", "method": {"name": "r²SCAN", "program": "dft", "known_error": "These runs use the DFT code's usual PAW data, as the ground state did."}, "notes": ["The gradients are for atoms at rest. Vzz is the tensor's principal value of largest size. A coupling is the size of eQVzz/h, for the isotope's tabulated quadrupole moment Q (Stone, IAEA, INDC(NDS)-0833, 2021).", "Spin–orbit coupling is left out, which can move the gradients at and beside Pt. In our tests it moved some heavy elements' by next to nothing, and Bi's in Bi₂Se₃ by over half.", "We haven't compared a gradient at Pt with measurement, so the known error doesn't cover it.", "Our tests had no ²H.", "The remaining notes are on the crystal's structure and ground state.", "r²SCAN can give a metal moments that are too large, or that the real one lacks, and can choose the wrong order.", "r²SCAN puts the magnetic metals Cr, Fe and Co too low in energy beside many of their compounds, so this crystal's energy above the hull may be too high."], "caution": "Some of these results are doubtful; see the notes after them.", "values": {"sites": {"V": {"Vzz_1e21_V_per_m2": -2.24, "asymmetry": 0.57, "isotope": "51V", "quadrupole_coupling_size_MHz": 2.82, "highest_NQR_line_MHz": 0.583}, "Co": {"Vzz_1e21_V_per_m2": 4.97, "asymmetry": 0.33, "isotope": "59Co", "quadrupole_coupling_size_MHz": 50.5, "highest_NQR_line_MHz": 10.7}, "Pt": {"Vzz_1e21_V_per_m2": -5.32, "asymmetry": 0.31, "Vzz_axis": "along c"}, "H": {"Vzz_1e21_V_per_m2": -0.49, "asymmetry": 0.07, "isotope": "2H", "quadrupole_coupling_size_MHz": 0.034, "highest_NQR_line_MHz": 0.026}}}, "structure": {"cell": {"a": 3.788, "c": 3.751}, "sites": [["V", "2e", 0, 0.5, 0.5], ["Co", "1a", 0, 0, 0], ["Pt", "1c", 0.5, 0.5, 0], ["H", "1b", 0, 0, 0.5]], "relaxed_in": "r²SCAN", "starting_structure": "a calculated one from the Open Quantum Materials Database"}, "ground_state": {"method": "r²SCAN", "program": "dft", "energy_above_hull_meV_per_atom": 33, "magnetic_order": "ferrimagnetic"}, "notes_on_the_results": {"notes": ["By Löwdin's projections in the DFT code, Pt's d orbitals hold 8.88 electrons, and dxy + dx²−y² − (dxz + dyz)/2 − dz² is +0.05, with z along the axis of Vzz. These counts move charge from anions to cations, so they compare only between sites with like neighbours, and to about 0.03 electron. A positive imbalance makes Vzz more positive, but uneven p orbitals, which aren't counted, often outweigh it.", "The gradient at Pt is what is left of large parts that cancel.", "At V, Co and H, a coarser mesh of k-points may change the gradient by up to a quarter, or by 0.04 × 10²¹ V/m² where it is small.", "The gradients are those of the magnetic state, whose order, uneven filling of the orbitals or slight distortion can give a site a gradient or an asymmetry that the structure's symmetry forbids. Where it makes a site's atoms differ, the largest is given. Vzz runs from +4.76 to +4.97 at Co. An NQR line leaves out the hyperfine field of that order, which would split it."]}, "run_times": {"this_property": ["r²SCAN single point with electric field gradients (10 atoms, 3,584 k-points, spin-polarised): 84 s on 16 vCPUs (Intel Xeon).", "r²SCAN single point with electric field gradients on a coarser k-mesh as a check (10 atoms, 1,728 k-points, spin-polarised): 2.0 min on 16 vCPUs (Intel Xeon).", "r²SCAN single point (10 atoms, 800 k-points, spin-polarised): 81 s on 16 vCPUs (Intel Xeon).", "Together these used 76 vCPU-minutes."]}}